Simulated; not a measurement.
{"material": "amorphous Hf₆₃Zr₂₇Y₁₀ oxide", "nominal_atomic_percent": {"Hf": 21.36, "O": 66.1, "Y": 3.39, "Zr": 9.15}, "how_its_cells_were_made": "The learned potential PET-MAD-S 1.6 cooled 6 melts of about 101 atoms (starting temperature 4300 to 4500 K) at 95 to 99 K/ps, with its pressure corrected to DFT's, to 45% of their starting temperature, and then to 300 K in a few ps. VASP, in r²SCAN+rVV10 without spin, then relaxed each glass's atoms and volume at 0 K. Springs kept the hot anions from pairing. So fast a quench leaves more disorder than a real glass has, and the composition may really crystallise or unmix.", "cell": "Number 4 of 6. One cell's values scatter about the glass's.", "atoms_in_the_cell": {"Hf": 22, "O": 68, "Y": 4, "Zr": 9}, "structure": {"method": "A learned potential's quench, last relaxed in r²SCAN+rVV10 by our DFT code.", "cubic_cell_side_angstrom": 10.983, "positions_angstrom": {"Hf": [[6.07, 2.26, 1.46], [10.65, 4.05, 4.42], [9.69, 10.09, 6.15], [0.04, 1.85, 7.59], [9.33, 6.5, 6.08], [5.72, 9.79, 3.06], [8.73, 8.24, 3.26], [7.37, 5.08, 2.81], [2.23, 4.66, 10.27], [10.27, 5.65, 1.5], [10.39, 9.84, 9.21], [4.78, 2.07, 9.49], [2.35, 2.46, 5.5], [0.75, 1.53, 10.95], [2.94, 9.73, 4.42], [0.97, 7.42, 3.92], [9.86, 4.59, 8.94], [0.32, 0.65, 3.75], [5.16, 3.42, 4.56], [6.8, 9.13, 0.2], [4.14, 7.59, 9.35], [7.11, 8.55, 8.09]], "O": [[2.08, 1.65, 7.32], [4.35, 1.64, 0.41], [10.42, 6.15, 7.81], [9.35, 4.43, 2.83], [7.57, 7.29, 6.61], [9.73, 2.2, 4.21], [2.46, 7.4, 2.59], [1.17, 2.67, 3.69], [7.94, 0.02, 5.76], [4.39, 2.9, 2.66], [5.11, 6.47, 10.77], [9.02, 4.56, 5.77], [8.09, 6.49, 4.19], [5.34, 7.6, 7.74], [9.93, 8.29, 5.02], [1.63, 3.16, 0.75], [5.89, 0.47, 4.15], [8.21, 10.39, 10.23], [3.77, 0.4, 9.18], [0.55, 8.21, 9.58], [6.85, 2.31, 5.56], [8.15, 9.37, 1.71], [7.54, 7.78, 9.86], [7.89, 5.08, 8.66], [5.17, 9.3, 10.06], [3.73, 3.68, 9.44], [0.84, 6.15, 0.23], [4.35, 2.17, 5.91], [0.58, 9.62, 7.34], [2.27, 0.67, 4.57], [6.25, 2.04, 7.99], [10.61, 9.72, 0.32], [6.7, 10.54, 7.95], [6.63, 4.19, 1.06], [1.04, 9.61, 3.61], [9.54, 0.36, 7.92], [2.11, 8.07, 5.45], [2.88, 8.79, 8.36], [10.93, 1.08, 1.79], [6.87, 3.17, 3.34], [10.61, 7.59, 2.25], [8.27, 6.51, 1.57], [9.15, 8.88, 7.78], [3.73, 10.19, 2.53], [7.11, 8.85, 4.2], [0.63, 3.43, 9.29], [1.99, 0.05, 0.42], [5.76, 8.19, 1.68], [3.96, 10.48, 6.27], [0.84, 5.16, 2.9], [3.09, 8.33, 0.23], [5.89, 10.78, 1.19], [7.81, 1.28, 2.02], [2.62, 6.2, 8.98], [9.44, 4.86, 10.82], [4.6, 8.56, 4.27], [10.92, 0.67, 5.83], [5.44, 5.85, 3.13], [0.16, 6.02, 5.17], [9.16, 2.82, 8.13], [9.68, 1.39, 10.53], [0.55, 3.32, 6.2], [9.46, 10.59, 3.58], [3.23, 5.12, 1.08], [6.69, 2.02, 10.45], [5.86, 4.9, 5.68], [3.17, 4.12, 4.55], [0.79, 0.48, 9.12]], "Y": [[7.22, 5.7, 10.6], [1.33, 7.45, 7.57], [7.29, 3.88, 6.98], [5.91, 7.07, 5.19]], "Zr": [[5.85, 0.61, 6.31], [2.54, 3.83, 2.51], [2.53, 10.64, 7.77], [9.24, 0.1, 1.18], [7.95, 1.14, 9.07], [1.07, 8.2, 0.53], [7.98, 1.34, 4.1], [4.23, 6.84, 1.7], [3.87, 10.53, 0.43]]}}, "density": {"method": "The volume that VASP's r²SCAN+rVV10 gave after the learned potential's quench.", "known_error": "It was 4% from the measured density (root mean square) in 45 oxide glasses and dense films.", "g_per_cm3": 7.76}, "thermal_conductivity": {"method": "Calculated by the harmonic theory of Allen and Feldman, in r²SCAN+rVV10 without spin, by our plane-wave PAW DFT code. That relaxed the cell's atoms again at its volume, to 0.003 eV/Å, and found its force constants by perturbation theory, at 500 eV and Γ. They were interpolated to 4×4×4 wavevectors, with the long-ranged forces of the Born charges. A mode's diffusivity sums its couplings to the others by the heat flux, and we gave that sum's delta function a Gaussian's standard deviation of 1.1 meV, which is four spacings of the lower half of the modes. The modes have Bose–Einstein statistics, and the structure is frozen at every temperature. Anharmonicity, the long free paths of sound waves, any electrons' heat and a film's interfaces are left out.", "known_error": "It usually reads low, and it failed its check on films. For about 55 bulk oxide glasses at room temperature, it gave a median 0.8 of the measured value, and 0.65 to 1.1 for eight in ten. About a quarter of those were measured as diffusivities, which we multiplied by our own heat capacities. For 19 oxide and nitride films the median was 0.8 too, but that range was 0.5 to 1.6, and it predicted the changes between one laboratory's films no better than assuming none. In–Zn and In–Ga–Zn oxides read 0.45 to 0.75, and no oxide of Hf or Zr could be checked. Other temperatures are nearly unchecked, and the cold values can be much lower still, as Si₃N₄'s was at 100 K.", "cautions": ["Some of these results are doubtful; see the notes after them."], "at_300_k_w_per_m_k": 0.829, "along_x_y_and_z_at_300_k_w_per_m_k": [0.877, 0.758, 0.853], "by_temperature_w_per_m_k": {"100 K": 0.408, "150 K": 0.567, "200 K": 0.685, "250 K": 0.77, "300 K": 0.829, "400 K": 0.903, "500 K": 0.944, "600 K": 0.968}, "notes_on_the_results": {"cautions": ["In this cell, some interpolated modes away from Γ are imaginary, and are left out."]}}, "dielectric_response": {"method": "Perturbation theory in r²SCAN+rVV10 by our DFT code, on a shifted 2×2×2 mesh, with the ions' part from the harmonic modes at Γ. One soft mode can dominate that part in a cell.", "known_error": "These weren't themselves checked against measurements. In 356 oxide cells both constants were a median 2% above those of a method in VASP, whose static constant erred by about 25% against measured oxides. That one was 1.6 to 1.8 times too high for five of nine films with much La or Zr, and only 0.4 to 0.6 of the four highest measured constants, those of Nb₂O₅, SrTa₂O₆, LaLuO₃ and a bismuth borate.", "electronic_dielectric_constant": 4.32, "static_dielectric_constant": 21.0, "mean_born_charges_e": {"Hf": 4.92, "O": -2.51, "Y": 4.0, "Zr": 5.17}}, "run_times": ["r²SCAN+rVV10 relaxation, perturbation theory with a field and Allen–Feldman sums in our DFT code (103 atoms): 820 s on 16 vCPUs (AMD EPYC)."]}